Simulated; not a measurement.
{"formula": "AlAsO4", "space_group": "I4_1md", "property": "band gap under pressure", "method": {"name": "r²SCAN, from cells of slightly less and more volume with the shape and atoms relaxed, at 0 K", "program": "dft", "known_error": "In our tests of r²SCAN on nine mostly stiff crystals without moments, the gap's dE/d ln V was on average 1.0 eV from the measured one and its dE/dP 7 meV per GPa, though a soft crystal's error per GPa can be many times that."}, "notes": ["The remaining notes are on the crystal's structure and ground state.", "The gap in r²SCAN is typically 20 to 30% too narrow, by our tests."], "caution": "The crystal's structure or ground state is in some doubt; see the notes after the results.", "structure": {"cell": {"a": 6.166, "c": 5.658}, "sites": [["Al", "4a", 0, 0, 0], ["As", "4a", 0, 0, 0.4805], ["O", "8b", 0, 0.1906, 0.7352], ["O", "8b", 0, 0.1954, 0.2514]], "relaxed_in": "r²SCAN", "starting_structure": "a calculated one from the Open Quantum Materials Database"}, "values": {"gap_slope_with_pressure_meV_per_GPa": 32.6, "gap_slope_with_log_volume_eV": -7.43, "least_direct_gap_slope_with_log_volume_eV": -7.43, "hydrostatic_bulk_modulus_GPa": 228}, "measured": ["Measured on AlAsO4 (low-quartz type, P3121): bulk modulus 36 GPa (single crystal, single-crystal X-ray diffraction in diamond-anvil cell).", "Measured on AlAsO4 (trigonal, P3121): bulk modulus 36 GPa."], "ground_state": {"method": "r²SCAN", "program": "dft", "energy_above_hull_meV_per_atom": 22, "band_gap_eV": 1.67, "magnetic_order": "none"}, "notes_on_the_results": {"notes": ["With 2% less and more volume (steps of 0.02 in ln V), and the shape and atoms relaxed, the pressure changes by +4.82 and −4.31 GPa, which is a bulk modulus of 228 GPa. Each 1% of volume changes a by 0.41% and c by 0.19%.", "The r²SCAN gap changes by +155 meV when squeezed and by −142 meV when stretched, so dE/d ln V is −7.43 eV and dE/dP is 32.6 meV per GPa.", "The gap stays direct, so the least direct gap has nearly the same slope.", "The remaining notes are on the crystal's structure and ground state.", "The crystal lies 22 meV per atom above another structure of this formula, a measured one (COD 9008401) in space group P3_221."]}, "run_times": {"this_property": ["r²SCAN relaxation in a fixed cell, 5 runs (12 atoms, 7×7×7 k-mesh): from 5 s (2 steps) to 15 s (4 steps) on 16 vCPUs (Intel Xeon), summing to 49 s.", "r²SCAN single point with band energies, 3 runs (12 atoms, 5×5×5 k-mesh, bands at 36 k-points): 13 to 15 s each on 4 vCPUs (Intel Xeon), summing to 41 s.", "Together these used 16 vCPU-minutes."]}}